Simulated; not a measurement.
{"formula": "Pd8Zn2Se", "space_group": "P4/mmm", "property": "Bader charges", "method": {"name": "r²SCAN, with Bader's analysis of the density", "program": "our DFT code", "known_error": "In our tests on over 100 crystals, our DFT code's and VASP's mean charges of an element differed by 0.01 e in the median, and by about 0.3 e at most, in perchlorates, where our DFT code's match a calculation with all the electrons."}, "notes": ["Sites are numbered by element in the order of the structure's list, and are given only where an element's atoms differ by 0.05 e or more.", "A Bader charge is not an oxidation state: in a salt it's usually smaller, and in an alloy it also counts how the atoms share the space.", "Our own script averages the atoms' charges, and gives any maximum of the density on a bond between two like atoms of a non-metal or metalloid to those atoms.", "Electrons between the atoms, as in an electride, count as an atom's unless the density has a maximum there."], "structure": {"cell": {"a": 3.905, "c": 11.001}, "sites": [["Pd", "2e", 0, 0.5, 0.5], ["Pd", "2g", 0, 0, 0.3231], ["Pd", "4i", 0, 0.5, 0.1487], ["Zn", "2h", 0.5, 0.5, 0.3265], ["Se", "1a", 0, 0, 0]], "relaxed_in": "r²SCAN", "starting_structure": "a calculated one from the Open Quantum Materials Database"}, "values": {"mean_charges_e": {"Pd": -0.13, "Zn": 0.58, "Se": -0.13}, "charges_of_unlike_sites_e": {"Pd1": -0.21, "Pd2": -0.2, "Pd3": -0.05}, "mean_basin_volumes_Å3": {"Pd": 16.1, "Zn": 11.3, "Se": 16.4}}, "ground_state": {"method": "r²SCAN", "program": "our DFT code", "energy_above_hull_meV_per_atom": 24, "magnetic_order": "none"}, "run_times": {"this_property": ["Our DFT code, r²SCAN single point with Bader charges (11 atoms, 486 k-points): 32 s on 4 vCPUs (AMD EPYC)."]}}